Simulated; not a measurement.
{"formula": "Zn5Al", "space_group": "Amm2", "property": "orbital make-up of the electronic states", "method": {"name": "r²SCAN, with Löwdin's projections of the states", "program": "our DFT code", "known_error": "In our tests on 61 crystals, our DFT code and VASP agreed within 0.05 eV on a centre and 1 point on a share nine times in ten, but another choice of orbitals often changes a share by 10 to 60% of itself, and typically moves a centre by 0.1 eV, or by 0.3 for an early metal's d and 0.7 for a metal's p."}, "notes": ["Our DFT code projects the states on free atoms' orbitals, made orthogonal by Löwdin's method, and our own script averages over energy, so counts and shares are approximate.", "A shell's centre is the mean energy of the middle 80% of its filled states, over all its element's atoms, and its marks are the means around their 10% and 90% points. Its count includes its share of the bonds, so a formally empty shell has one too.", "In our tests against measurement (in arXiv:1505.05245 and arXiv:2007.11150), r²SCAN put the d states of Zn and Cd 1.6 to 3.2 eV too high.", "Energies are from the Fermi level, and states are counted down to −17 eV. A shell may have gaps between its marks, so its centre is a mean and needn't be a level. Weight in a distant band can pull a mark far out, and the centre too.", "Densities of states are of both spins, and are converged to about 5%, except beside narrow peaks and in dips. Those at the Fermi level are averaged over about 0.1 eV, so beside a steep edge they take in its tail."], "caution": "Some of these results are doubtful; see the notes after them.", "structure": {"cell": {"a": 5.021, "b": 2.639, "c": 13.525}, "sites": [["Zn", "2a", 0, 0, 0], ["Zn", "2a", 0, 0, 0.333], ["Zn", "2a", 0, 0, 0.6662], ["Zn", "2b", 0.5, 0, 0.2222], ["Zn", "2b", 0.5, 0, 0.5586], ["Al", "2b", 0.5, 0, 0.8904]], "relaxed_in": "r²SCAN", "starting_structure": "a calculated one from the Alexandria database"}, "values": {"filled_shells": {"Zn 3d": {"electrons_per_atom": 10.0, "centre_eV": -8.09, "lower_mark_eV": -8.7, "upper_mark_eV": -7.6}, "Al 3p": {"electrons_per_atom": 3.2, "centre_eV": -4.58, "lower_mark_eV": -8.9, "upper_mark_eV": -1.2}}, "states_at_the_fermi_level_per_eV_per_atom": 0.26, "mean_states_per_eV_per_atom_in_ranges_from_the_fermi_level": {"−1.5 to 0 eV": 0.23, "−0.3 to 0 eV": 0.24, "0 to 0.3 eV": 0.26, "0 to 1.5 eV": 0.32}, "shares_at_the_fermi_level_percent": {"Al 3p": 15, "Zn 3d": 3, "the rest": 82}, "states_at_the_fermi_level_per_eV_per_atom_of_its_element": {"Zn 3d": 0.009, "Al 3p": 0.24}}, "ground_state": {"method": "r²SCAN", "program": "our DFT code", "energy_above_hull_meV_per_atom": 43, "magnetic_order": "none"}, "notes_on_the_results": {"notes": ["Within 1.5 eV of the Fermi level the density of states, per eV and atom and averaged over about 0.1 eV, is highest (0.38) at +0.95 eV. Within 1.5 eV of the Fermi level it is lowest (0.19) at −0.55 eV.", "The rest of the states lies in shells that aren't named, such as most elements' outer s, or in no orbital, as between the atoms. At the Fermi level it is so large that the named shells are a poor description. Most metals' empty p shells aren't projected on, so their neighbours' counts and shares take in part of that weight.", "The remaining notes are on the crystal's structure and ground state.", "Another structure of this formula, one from Alexandria in space group P4/mmm, lies 11 meV per atom below the crystal."]}, "run_times": {"this_property": ["Our DFT code, r²SCAN single point with density of states (6 atoms, 1,372 k-points, 8,125-point k-mesh for the density of states): 64 s on 16 vCPUs (Intel Xeon)."]}}